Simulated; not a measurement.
{"formula": "RbYSe4", "space_group": "P4/nbm", "property": "Bader charges", "method": {"name": "r²SCAN+rVV10, with Bader's analysis of the density", "program": "our DFT code", "known_error": "In our tests on over 100 crystals, our DFT code's and VASP's mean charges of an element differed by 0.01 e in the median, and by about 0.3 e at most, in perchlorates, where our DFT code's match a calculation with all the electrons."}, "notes": ["A Bader charge is not an oxidation state: in a salt it's usually smaller, and in an alloy it also counts how the atoms share the space.", "Our own script averages the atoms' charges, and gives any maximum of the density on a bond between two like atoms of a non-metal or metalloid to those atoms."], "caution": "The crystal's structure or ground state is in some doubt; see the notes after the results.", "structure": {"origin_choice": 2, "cell": {"a": 6.258, "c": 8.495}, "sites": [["Rb", "2a", 0.25, 0.25, 0], ["Y", "2b", 0.25, 0.25, 0.5], ["Se", "8m", 0.1144, 0.8856, 0.2989]], "relaxed_in": "r²SCAN+rVV10", "starting_structure": "a calculated one, made by putting other elements into a structure from the Materials Project or the Crystallography Open Database and relaxing it with the learned potential PET-OMat"}, "values": {"mean_charges_e": {"Rb": 0.81, "Y": 1.93, "Se": -0.68}, "mean_basin_volumes_Å3": {"Rb": 28.6, "Y": 15.0, "Se": 30.7}}, "ground_state": {"method": "r²SCAN+rVV10", "program": "our DFT code", "energy_above_hull_meV_per_atom": 0, "magnetic_order": "none"}, "notes_on_the_results": {"notes": ["The remaining notes are on the crystal's structure and ground state.", "At its size, the gap in r²SCAN+rVV10 is typically 20 to 40% too narrow, by our tests, and can be under half the real one."]}, "run_times": {"this_property": ["Our DFT code, r²SCAN+rVV10 single point with Bader charges (12 atoms, 108 k-points): 29 s on 4 vCPUs (Intel Xeon)."]}}